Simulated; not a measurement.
{"formula": "RbLiSeO3·2H2O", "space_group": "P1", "property": "orbital make-up of the electronic states", "method": {"name": "r²SCAN, with Löwdin's projections of the states", "program": "our DFT code", "known_error": "In our tests on 61 crystals, our DFT code and VASP agreed within 0.05 eV on a centre and 1 point on a share nine times in ten, but another choice of orbitals often changes a share by 10 to 60% of itself, and typically moves a centre by 0.1 eV, or by 0.3 for an early metal's d and 0.7 for a metal's p."}, "notes": ["Our DFT code projects the states on free atoms' orbitals, made orthogonal by Löwdin's method, and our own script averages over energy, so counts and shares are approximate.", "A shell's centre is the mean energy of the middle 80% of its filled states, over all its element's atoms, and its marks are the means around their 10% and 90% points. Its count includes its share of the bonds, so a formally empty shell has one too.", "What a shell has below the lowest energy that is counted, as in the 2s bands of N, O and F, is left out, so its count can be short.", "Energies are from the valence-band top, and states are counted down to −12 eV, or −17 for Rb 4p. A shell may have gaps between its marks, so its centre is a mean and needn't be a level. Weight in a distant band can pull a mark far out, and the centre too.", "The shares of the highest filled and the lowest empty state are means over any states that are degenerate with them. Those within 0.3 eV can differ, since a flatter band nearby can outweigh that state.", "These states are calculated without spin–orbit coupling, which would split Rb 4p and Se 4p.", "The remaining notes are on the crystal's structure and ground state.", "The gap in r²SCAN is typically 20 to 30% too narrow, by our tests."], "caution": "Some of these results are doubtful; see the notes after them.", "structure": {"cell": {"a": 4.639, "b": 5.776, "c": 6.402, "alpha": 65.51, "beta": 75.95, "gamma": 89.43}, "sites": [["Rb", "1a", 0, 0, 0], ["Li", "1a", 0.3236, 0.2882, 0.3854], ["H", "1a", 0.4139, 0.47, 0.9667], ["H", "1a", 0.7271, 0.3377, 0.5702], ["H", "1a", 0.7553, 0.478, 0.9721], ["H", "1a", 0.7323, 0.0775, 0.5674], ["Se", "1a", 0.248, 0.7179, 0.543], ["O", "1a", 0.0729, 0.5304, 0.4564], ["O", "1a", 0.0673, 0.9853, 0.4649], ["O", "1a", 0.1235, 0.5785, 0.8448], ["O", "1a", 0.5539, 0.3894, 0.0641], ["O", "1a", 0.5882, 0.189, 0.6088]], "relaxed_in": "r²SCAN", "starting_structure": "a calculated one from the Alexandria database"}, "values": {"filled_shells": {"Rb 4p": {"electrons_per_atom": 6.0, "centre_eV": -9.25, "lower_mark_eV": -9.4, "upper_mark_eV": -9.1}, "H 1s": {"electrons_per_atom": 0.4, "centre_eV": -6.94, "lower_mark_eV": -8.0, "upper_mark_eV": -4.1}, "Se 4p": {"electrons_per_atom": 2.2, "centre_eV": -4.4, "lower_mark_eV": -6.3, "upper_mark_eV": -1.2}, "O 2p": {"electrons_per_atom": 5.0, "centre_eV": -2.86, "lower_mark_eV": -6.8, "upper_mark_eV": -0.7}}, "shares_within_0.3_eV_of_the_valence_band_top_percent": {"O 2p": 72, "Se 4p": 13, "H 1s": 1, "the rest": 13}, "shares_within_0.3_eV_of_the_conduction_band_bottom_percent": {"Se 4p": 29, "O 2p": 18, "H 1s": 6, "the rest": 48}, "shares_of_the_highest_filled_state_percent": {"O 2p": 73, "Se 4p": 13, "H 1s": 1, "the rest": 13}, "shares_of_the_lowest_empty_state_percent": {"Se 4p": 30, "O 2p": 17, "H 1s": 8, "the rest": 45}}, "ground_state": {"method": "r²SCAN", "program": "our DFT code", "energy_above_hull_meV_per_atom": 0, "magnetic_order": "none"}, "notes_on_the_results": {"notes": ["The highest energy at which Rb 4p holds most of the states is −9.11 eV, and the next band begins 1.45 eV above that.", "The rest of the states lies in shells that aren't named, such as most elements' outer s, or in no orbital, as between the atoms. At the conduction-band bottom it is so large that the named shells are a poor description. Most metals' empty p shells aren't projected on, so their neighbours' counts and shares take in part of that weight."]}, "run_times": {"this_property": ["Our DFT code, r²SCAN single point with density of states (12 atoms, 150 k-points, 1,430-point k-mesh for the density of states): 73 s on 16 vCPUs (Intel Xeon)."]}}